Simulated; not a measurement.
{"kind": "a ferroelectric domain wall in a random alloy", "material": "Al₀.₉₅₄Sc₀.₀₄₆N", "phase": "wurtzite (P6₃mc), whose non-polar parent has flat hexagonal layers. That phase is assumed, and needn't be the stable one, nor switch in practice", "condition": "on its own relaxed lattice", "wall": "180° wall on (21-30), an IDB* with a kink every 2½ cells, whose step moves those kinks", "method": "Plane-wave PAW DFT at 0 K, with no applied field and no zero-point energy, in the DFT code, whose builds are named with the runs below. The main method is r²SCAN+rVV10, on whose forces the structures were relaxed. The periodic cell has 216 sites and two walls, and is 28 Å long. It holds one random arrangement (number 2), with the guests spread evenly over the planes, and its lattice is the single domain's, relaxed in the host's shape. The wall's energy is the mean of four walls, from two cells in which the domains have changed places, so that the alloy's local preference for either domain cancels. One wall was then put at four places, 1.0 Å apart, which climbing elastic bands join. The learned potential PET-MAD proposed starts and steps. It relaxed 6 shaken copies of each single domain, 11 of each place of the wall and several starting paths for each band, and DFT tried the lowest. A copy of a single domain in which a row had reversed wasn't counted, though in a rich alloy one can be lower. The values in r²SCAN, PBEsol, LDA and HSE06 are single points on the main method's structures, stretched as each one's lattice of the pure host is, which tend to agree better than separate relaxations would. In a rich alloy the pure host's stretch leaves the other methods under stress. The DFT code's energies are on a shifted 2×2×1 k-mesh, at a cutoff of 540 eV (510 in HSE06). Its search for lower electronic states was on for each of those points, which were closed shells, without spin. Each step reverses only two columns, so its barrier goes by the few cations in those, and no mean is given.", "numerical_checks": "One arrangement in a small cell is only a sample. Along one series of AlScN the wall's energy strayed from a smooth trend by up to about 20%. Barriers hold only for the cell that is named, since in AlN eight lone defects' effects on one changed by 100% of their mean size, on average, in a cell of twice the area.", "series": ["The 180° wall on (21-30), an IDB* with a kink every 2½ cells, whose step moves those kinks, in AlN alloyed with Sc, in arrangement 2, changing the share of its Al that is replaced", "The 180° wall on (21-30), an IDB* with a kink every 2½ cells, whose step moves those kinks, in AlN with about 4% of its Al replaced, in arrangement 2, changing the guests"], "lab_check": "No measured barrier or binding energy was found, nor any directly measured wall energy, so those are unchecked. The main method met five of six marks on walls' structure and gap, which were set beforehand. At GaN's (10-10) wall one domain's Ga layers lie 7.5 pm along c from the other's N layers, against a measured 8 ± 1 (7% less), and the wall expands by 4.7 pm, against 0 ± 4, which is the miss (1.7% of the planes' spacing; Labat et al., doi:10.1021/acsnano.5b03857). That plane is lower than (11-20), as is seen. The gap there is unchanged within 0.4%, where luminescence suggests a fall of 0.55% (arXiv:1607.04036). That met its mark only barely, so small changes of a gap shouldn't be trusted. In GaN with 31% Sc, the steps between facing columns are 2% larger for the metals, and 15% smaller for N, than those imaged in a film that its authors modelled at that share (arXiv:2312.08645).", "wall_energy_mJ_per_m2": {"r²SCAN+rVV10": 285, "r²SCAN": 270, "PBEsol": 279, "LDA": 294, "HSE06": 274}, "agreement": "The methods agree on the sign of the wall's energy, and span 8% of the largest value.", "frame": "The wall lies in the xy plane, with the domain A above it and B below, and a step moves it upwards, so that B grows. From the non-polar parent, A's cations are shifted against its anions towards +x, and B's towards −x, and at a 90° wall both towards +z as well. A row is a line of atoms along x.", "steps": [{"band": 1, "cations_in_the_rows_that_reverse": {"Al": 4}, "barrier_upwards_and_downwards_eV": {"r²SCAN+rVV10": [1.041, 1.056], "r²SCAN": [1.043, 1.059], "PBEsol": [0.953, 0.961], "LDA": [0.99, 0.999], "HSE06": [1.027, 1.04]}}, {"band": 2, "cations_in_the_rows_that_reverse": {"Al": 4}, "barrier_upwards_and_downwards_eV": {"r²SCAN+rVV10": [1.019, 1.012], "r²SCAN": [1.02, 1.014], "PBEsol": [0.929, 0.923], "LDA": [0.967, 0.96], "HSE06": [0.999, 0.992]}}, {"band": 3, "cations_in_the_rows_that_reverse": {"Al": 4}, "barrier_upwards_and_downwards_eV": {"r²SCAN+rVV10": [1.054, 1.062], "r²SCAN": [1.056, 1.064], "PBEsol": [0.961, 0.973], "LDA": [1.0, 1.011], "HSE06": [1.038, 1.047]}}], "in_r²SCAN+rVV10": {"lattice_Å": {"a": 3.124, "c": 4.984}, "shift_between_the_domains_as_a_share_of_the_pure_host's": 0.993, "wall's_area_in_the_cell_Å2": 82.4, "pure_host's_wall_energy_mJ_per_m2": 292, "bonds_and_charges": {"about": "An ion's neighbours are the counter-ions within 1.27 times the mean of its three shortest bonds.", "in_a_single_domain": {"Al": {"ions_by_number_of_neighbours": {"4": 103}, "shortest_mean_longest_bond_Å": [1.849, 1.892, 1.95], "least_and_most_Bader_charge": [2.5, 2.5]}, "N": {"least_and_most_Bader_charge": [-2.5, -2.34]}, "Sc": {"ions_by_number_of_neighbours": {"4": 5}, "shortest_mean_longest_bond_Å": [2.041, 2.053, 2.086], "least_and_most_Bader_charge": [1.89, 1.89]}}, "within_2.9_Å_of_the_walls": {"Al": {"ions_by_number_of_neighbours": {"4": 46}, "shortest_mean_longest_bond_Å": [1.84, 1.886, 1.934], "least_and_most_Bader_charge": [2.5, 2.51]}, "N": {"least_and_most_Bader_charge": [-2.51, -2.33]}, "Sc": {"ions_by_number_of_neighbours": {"4": 2}, "shortest_mean_longest_bond_Å": [2.019, 2.047, 2.074], "least_and_most_Bader_charge": [1.89, 1.89]}}}}, "gap_on_the_k-mesh,_which_misses_Γ,_in_a_single_domain_and_with_the_walls_eV": {"r²SCAN+rVV10": [5.22, 5.11], "HSE06": [6.12, 6.02]}, "structure_in_r²SCAN+rVV10": {"about": "The atoms within 2.9 Å of the plane where the domains were joined, in Å.", "cell": [[9.967, 0.0, 0.0], [0.0, 8.266, 0.0], [0.003, 2.954, 27.678]], "atoms": ["Sc -0.369 2.361 -2.750", "N 2.600 2.363 -2.751", "Al 4.534 2.357 -2.747", "N 7.526 2.359 -2.761", "Al 2.084 4.171 -2.401", "N 0.214 4.286 -2.389", "Al 7.012 4.136 -2.423", "N 5.115 4.129 -2.410", "Al -0.437 7.649 -1.694", "N 2.658 7.659 -1.720", "Al 4.544 7.667 -1.702", "N 7.637 7.672 -1.729", "Al 2.094 1.148 -1.382", "N 0.189 1.074 -1.294", "Al 7.022 1.155 -1.424", "N 5.097 1.165 -1.411", "Al -0.410 4.776 -0.712", "N 2.649 4.749 -0.713", "Al 4.558 4.753 -0.728", "N 7.640 4.736 -0.767", "Al 2.063 6.482 -0.375", "N 0.147 6.493 -0.344", "Al 7.057 6.467 -0.402", "N 5.143 6.481 -0.383", "Al 0.276 1.774 0.425", "N 2.190 1.783 0.393", "Al 5.226 1.785 0.363", "N 7.149 1.772 0.361", "Al 2.751 3.521 0.714", "N -0.315 3.524 0.711", "Al 7.725 3.521 0.663", "N 4.658 3.519 0.691", "Al 0.256 7.107 1.427", "N 2.176 7.102 1.409", "Al 5.246 7.094 1.394", "N 7.171 7.096 1.364", "Al 2.770 0.585 1.708", "N -0.328 0.595 1.752", "Al 7.748 0.565 1.681", "N 4.650 0.585 1.673", "Al 0.294 4.143 2.388", "N 2.192 4.145 2.395", "Al 5.236 4.155 2.344", "N 7.106 4.233 2.262", "Al 2.761 5.914 2.735", "N -0.324 5.899 2.746", "Al 7.746 5.931 2.704", "N 4.652 5.898 2.717"]}, "run_times": ["r²SCAN+rVV10 relaxation of the unit cell, with starts or steps proposed by the learned potential PET-MAD, and its Berry phases (4 atoms): 26 s on 8 vCPUs (AMD EPYC).", "r²SCAN+rVV10 relaxations and elastic bands of a clean wall in the DFT code, with starts or steps proposed by the learned potential PET-MAD (108 atoms): 710 s on 8 vCPUs (AMD EPYC).", "r²SCAN+rVV10 single points, with a search for lower electronic states (108 atoms): 142 s on 8 vCPUs (AMD EPYC).", "r²SCAN+rVV10 relaxations of the alloy's two single domains, in the DFT code, with starts or steps proposed by the learned potential PET-MAD (216 atoms): 348 s on 16 vCPUs (AMD EPYC).", "r²SCAN+rVV10 relaxations of the alloy with the wall at one place, in the DFT code, with starts or steps proposed by the learned potential PET-MAD, 5 runs (216 atoms): 189 to 257 s each on 16 vCPUs (AMD EPYC).", "r²SCAN+rVV10 elastic bands of one step of the wall, in the DFT code, with starts or steps proposed by the learned potential PET-MAD, 3 runs (216 atoms): 767 to 1,007 s each on 16 vCPUs (AMD EPYC).", "r²SCAN+rVV10 single points, with a search for lower electronic states (216 atoms): 1,436 s on 16 vCPUs (Intel Xeon).", "r²SCAN relaxation of the unit cell, with starts or steps proposed by the learned potential PET-MAD, and its Berry phases (4 atoms): 22 s on 8 vCPUs (AMD EPYC).", "r²SCAN single points, with a search for lower electronic states (216 atoms): 1,022 s on 16 vCPUs (AMD EPYC).", "PBEsol relaxation of the unit cell, with starts or steps proposed by the learned potential PET-MAD, and its Berry phases (4 atoms): 20 s on 8 vCPUs (AMD EPYC).", "PBEsol single points, with a search for lower electronic states (216 atoms): 295 s on 16 vCPUs (AMD EPYC).", "LDA relaxation of the unit cell, with starts or steps proposed by the learned potential PET-MAD, and its Berry phases (4 atoms): 17 s on 8 vCPUs (AMD EPYC).", "LDA single points, with a search for lower electronic states (216 atoms): 229 s on 16 vCPUs (AMD EPYC).", "HSE06 relaxation of the unit cell, with starts or steps proposed by the learned potential PET-MAD (4 atoms): 19 s on 8 vCPUs (AMD EPYC).", "HSE06 single points, with a search for lower electronic states (216 atoms): 121 s on one H200."]}